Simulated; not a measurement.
{"formula": "SiC", "crystal": "3C-SiC", "space_group": "F-43m", "property": "how much a point defect lowers the lattice thermal conductivity", "of": {"defect": "Co between the atoms", "charge": -1, "unpaired_electrons": 0, "masses_amu": {"Co": 58.9}, "1e20_per_cm3_as_percent_of_the_atoms": 0.1}, "series": ["Defects between the atoms in 3C-SiC, at a charge of −1, as scatterers of heat", "Co between the atoms in 3C-SiC, at each charge, as a scatterer of heat", "Co between the atoms in different crystals, at a charge of −1, as a scatterer of heat"], "method": {"programs": "VASP 6.6.1 for the forces, phono3py 4.13 for three-phonon scattering and the Boltzmann equation, FourPhonon 1.3 for four-phonon scattering, and our own scripts for the sum over the three lowest branches, isotope scattering (by Tamura's formula), relaxations, force constants and T-matrix", "steps": ["The defect's spin and starting structure were taken from a separate search of ours in VASP, among several structures.", "It was relaxed in r²SCAN in supercells of 64 and 216 sites, and from r²SCAN's structure in HSE06 and in PBEsol in 64, each at that method's own lattice constants, in a uniform background charge. Since one k-point can distort a defect in the small supercell, r²SCAN relaxed it there with 4 symmetric ones, and the force that one alone then leaves was taken out of the other two methods' relaxations. Its distances and stretching constants are given for the large supercell in r²SCAN, and for the small one in the other two.", "In each of those, force constants were calculated for the guest and its first neighbours, and for any far-moved or spin-bearing atoms and their neighbours, by moves of ±0.02 Å, with symmetry used for equivalent atoms. HSE06 and PBEsol take the change from the small supercell to the large one from r²SCAN. Further out, to about 8 Å, the change in the force constants comes from the defect's strain and the pure crystal's third-order constants.", "Each phonon's rate of scattering is the T-matrix's, which holds to all orders for one defect in an endless crystal (after Mingo and others, 2010). It's averaged over the defect's orientations, multiplied by the concentration, and added to the phonon's other rates. A rate that is given for a frequency is a weighted mean over the phonons within about 12% of it, each scaled to it as the fourth power (or within about 20% and as the square, for the pure crystal's). So near a sharp resonance it can be far from the rate at that very frequency. Mass and bonds interfere, so their separate parts don't add up to the whole. A resonance here is a frequency at which one scattering channel's phase shift rises through an odd multiple of π/2, where that channel scatters as strongly as it can. It may be sharp or very broad, and is counted only if the shift goes on by at least 0.1π before it falls back. The shifts are found with the crystal's spectrum smoothed over about 0.2% of its highest frequency, so a resonance that needs a sharper feature of that spectrum, such as a flat band's edge, isn't counted. In 200 tests on coarser grids of frequencies and wavevectors, 96% gave the same result within 3%. In the others the lowest resonance moved by up to 60%, or was found on only one grid.", "The pure crystal was relaxed in each method, at 0 K and with no thermal expansion. HSE06's was relaxed in r²SCAN with the hybrid's change in the forces and stress added, as found in a supercell of 64 atoms.", "Its harmonic force constants come from moving each atom by ±0.02 Å, in r²SCAN in a supercell of 216 atoms. HSE06's and PBEsol's are those, plus the method's own difference from r²SCAN in 64 atoms. Each supercell has one k-point, away from Γ, and a cutoff of 420 eV. The dipoles' long-range part has VASP's Born charges in PBEsol, and the electronic permittivity in r²SCAN from our DFT code. It's multiplied by 1.02 in HSE06 and 0.92 in PBEsol, as fitted to their distant force constants.", "Its third- and fourth-order constants were fitted to the forces in small, randomly shaken supercells, in r²SCAN and in PBEsol. HSE06 has no fit of its own. It takes r²SCAN's, with the third order multiplied by 1.02, the ratio of the two methods' cubic forces in one shaken supercell.", "The conductivity is the lattice's alone, with three-phonon, four-phonon and natural isotope scattering, and is a mean over directions unless one is named. Relaxation times were summed over a mesh of 29,791 wavevectors, except in the three lowest branches, which our own script summed over 6,000 distinct ones that crowd towards Γ. There the three- and four-phonon rates are interpolated, with the three-phonon ones near Γ calculated on meshes two and four times as fine. For longer waves than were calculated, both are taken to fall as the square of the frequency. What the full solution of the Boltzmann equation adds to the relaxation times' result was taken from a mesh of 9,261 wavevectors, and the tunnelling between branches was added."], "known_error": "This method missed our pass mark against measurements at 300 K. For 11 impurities that give few free carriers, r²SCAN's added thermal resistivity is typically off by a factor of 1.6, either way, where the mark was 1.5. The worst three are off by 2.5 to 3, and the conductivity itself typically by 22%. Of 21 pairs of their samples that differ clearly, 15 are in the right order. A twelfth impurity gave no result. No interstitial is in that check. It's much worse for dopants that give free carriers. For five in Si, 3C-SiC and GaN, the measured added resistivity is typically four times r²SCAN's, and can be far more, probably because the carriers' own scattering is left out. So these values aren't those of a crystal with that many free carriers. The change in the force constants is cut off beyond the nearest atoms, in every method alike. Against r²SCAN's own forces for a frozen sound wave, on ten dopants, that put the bonds' part of the scattering off by about 10% in the middle of the acoustic band, and by a typical factor of 1.5 (2.7 at worst) at the lowest frequencies tested, either way. Against published calculations of 12 defects, r²SCAN's added resistivity is within 40% for nine. For three shallow dopants it's about two to four times smaller than theirs, which we haven't explained."}, "results": {"r²SCAN": {"mean_conductivity_at_300_K_without_free_carriers_W_per_m_K": {"pure": 477, "1e17 per cm³": 475, "1e18 per cm³": 458, "1e19 per cm³": 374, "1e20 per cm³": 208, "1e21 per cm³": 72.7}, "defects_per_cm3_that_lower_it_by": {"a tenth": 3.1e+18, "half": 6.6e+19}, "with_1e20_defects_per_cm3": {"fall_at_300_K_percent": 56, "added_thermal_resistivity_at_300_K_m_K_per_kW": 2.7, "conductivity_at_300_K_with_part_of_the_scattering_W_per_m_K": {"the change of the bonds alone, as if the guest had no mass": 337}, "other_conductivities_W_per_m_K": {"at 200 K": {"pure": 921, "with_defects": 295}, "at 400 K": {"pure": 317, "with_defects": 163}, "at 600 K": {"pure": 190, "with_defects": 116}, "with boundaries that limit free paths to 20 nm, at 300 K": {"pure": 37.9, "with_defects": 30.6}, "with boundaries that limit free paths to 100 nm, at 300 K": {"pure": 115, "with_defects": 67.5}, "with boundaries that limit free paths to 1000 nm, at 300 K": {"pure": 282, "with_defects": 112}}, "below_which_half_of_the_heat_is_carried_by_relaxation_times_at_300_K": {"frequency_THz": {"pure": 5.7}, "free_path_nm": {"pure": 470}}, "mean_scattering_rates_of_phonons_at_300_K_per_ns": {"2 THz": {"by_the_defects": 0.47, "by_their_bonds_alone": 0.071, "in_the_pure_crystal": 1.9}, "3 THz": {"by_the_defects": 3.6, "by_their_bonds_alone": 0.4, "in_the_pure_crystal": 9.2}, "4 THz": {"by_the_defects": 24, "by_their_bonds_alone": 1.4, "in_the_pure_crystal": 8.1}, "6 THz": {"by_the_defects": 330, "by_their_bonds_alone": 8.2, "in_the_pure_crystal": 25}, "8 THz": {"by_the_defects": 82, "by_their_bonds_alone": 38, "in_the_pure_crystal": 28}, "12 THz": {"by_the_defects": 51, "by_their_bonds_alone": 46, "in_the_pure_crystal": 100}}}, "lowest_resonance": {"frequency_THz": 5.6}, "the_guest's_neighbours": [{"to": "4 C", "distance_Å": 2.0, "stretching_constant_eV_per_Å2": 10.2}, {"to": "6 Si", "distance_Å": 2.24, "stretching_constant_eV_per_Å2": 4.9}], "principal_stiffnesses_against_moving_that_atom_alone_eV_per_Å2": {"Co": [16.8, 16.8, 16.8]}}, "HSE06": {"mean_conductivity_at_300_K_without_free_carriers_W_per_m_K": {"pure": 517, "1e17 per cm³": 514, "1e18 per cm³": 494, "1e19 per cm³": 399, "1e20 per cm³": 219, "1e21 per cm³": 76.3}, "defects_per_cm3_that_lower_it_by": {"a tenth": 2.8e+18, "half": 6.1e+19}, "with_1e20_defects_per_cm3": {"fall_at_300_K_percent": 58, "added_thermal_resistivity_at_300_K_m_K_per_kW": 2.6, "conductivity_at_300_K_with_part_of_the_scattering_W_per_m_K": {"the change of the bonds alone, as if the guest had no mass": 370}, "other_conductivities_W_per_m_K": {"at 200 K": {"pure": 986, "with_defects": 308}, "at 400 K": {"pure": 344, "with_defects": 172}, "at 600 K": {"pure": 207, "with_defects": 123}, "with boundaries that limit free paths to 20 nm, at 300 K": {"pure": 39.1, "with_defects": 31.7}, "with boundaries that limit free paths to 100 nm, at 300 K": {"pure": 121, "with_defects": 70.9}, "with boundaries that limit free paths to 1000 nm, at 300 K": {"pure": 305, "with_defects": 119}}, "below_which_half_of_the_heat_is_carried_by_relaxation_times_at_300_K": {"frequency_THz": {"pure": 5.8}, "free_path_nm": {"pure": 510}}, "mean_scattering_rates_of_phonons_at_300_K_per_ns": {"2 THz": {"by_the_defects": 0.45, "by_their_bonds_alone": 0.057, "in_the_pure_crystal": 1.9}, "3 THz": {"by_the_defects": 3.4, "by_their_bonds_alone": 0.32, "in_the_pure_crystal": 8.5}, "4 THz": {"by_the_defects": 23, "by_their_bonds_alone": 1.1, "in_the_pure_crystal": 7.4}, "6 THz": {"by_the_defects": 330, "by_their_bonds_alone": 7.0, "in_the_pure_crystal": 22}, "8 THz": {"by_the_defects": 83, "by_their_bonds_alone": 35, "in_the_pure_crystal": 28}, "12 THz": {"by_the_defects": 50, "by_their_bonds_alone": 42, "in_the_pure_crystal": 91}}}, "lowest_resonance": {"frequency_THz": 5.7}, "the_guest's_neighbours": [{"to": "4 C", "distance_Å": 1.99, "stretching_constant_eV_per_Å2": 10.6}, {"to": "6 Si", "distance_Å": 2.22, "stretching_constant_eV_per_Å2": 4.5}], "principal_stiffnesses_against_moving_that_atom_alone_eV_per_Å2": {"Co": [16.7, 16.7, 16.7]}}, "PBEsol": {"mean_conductivity_at_300_K_without_free_carriers_W_per_m_K": {"pure": 463, "1e17 per cm³": 461, "1e18 per cm³": 443, "1e19 per cm³": 356, "1e20 per cm³": 193, "1e21 per cm³": 68.6}, "defects_per_cm3_that_lower_it_by": {"a tenth": 2.9e+18, "half": 5.9e+19}, "with_1e20_defects_per_cm3": {"fall_at_300_K_percent": 58, "added_thermal_resistivity_at_300_K_m_K_per_kW": 3.0, "conductivity_at_300_K_with_part_of_the_scattering_W_per_m_K": {"the change of the bonds alone, as if the guest had no mass": 322}, "other_conductivities_W_per_m_K": {"at 200 K": {"pure": 892, "with_defects": 278}, "at 400 K": {"pure": 306, "with_defects": 151}, "at 600 K": {"pure": 182, "with_defects": 107}, "with boundaries that limit free paths to 20 nm, at 300 K": {"pure": 37.5, "with_defects": 29.8}, "with boundaries that limit free paths to 100 nm, at 300 K": {"pure": 113, "with_defects": 64.8}, "with boundaries that limit free paths to 1000 nm, at 300 K": {"pure": 279, "with_defects": 107}}, "below_which_half_of_the_heat_is_carried_by_relaxation_times_at_300_K": {"frequency_THz": {"pure": 5.5}, "free_path_nm": {"pure": 510}}, "mean_scattering_rates_of_phonons_at_300_K_per_ns": {"2 THz": {"by_the_defects": 0.54, "by_their_bonds_alone": 0.09, "in_the_pure_crystal": 2.6}, "3 THz": {"by_the_defects": 4.1, "by_their_bonds_alone": 0.5, "in_the_pure_crystal": 8.7}, "4 THz": {"by_the_defects": 27, "by_their_bonds_alone": 1.7, "in_the_pure_crystal": 7.2}, "6 THz": {"by_the_defects": 280, "by_their_bonds_alone": 10, "in_the_pure_crystal": 25}, "8 THz": {"by_the_defects": 100, "by_their_bonds_alone": 47, "in_the_pure_crystal": 32}, "12 THz": {"by_the_defects": 41, "by_their_bonds_alone": 39, "in_the_pure_crystal": 100}}}, "lowest_resonance": {"frequency_THz": 5.7}, "the_guest's_neighbours": [{"to": "4 C", "distance_Å": 1.99, "stretching_constant_eV_per_Å2": 10.0}, {"to": "6 Si", "distance_Å": 2.24, "stretching_constant_eV_per_Å2": 4.9}], "principal_stiffnesses_against_moving_that_atom_alone_eV_per_Å2": {"Co": [16.6, 16.6, 16.6]}}}, "agreement": "At 300 K, 1e20 of these defects per cm³ lower the mean conductivity by 56% in r²SCAN, 58% in HSE06 and 58% in PBEsol. So the methods agree closely on the added resistivity, whose largest value is 1.14 times the smallest. The lowest resonance is at 5.6 THz in r²SCAN, 5.7 THz in HSE06 and 5.7 THz in PBEsol.", "structure": {"host": {"cell_in_Å": {"r²SCAN": {"a": 4.354}, "HSE06": {"a": 4.344}, "PBEsol": {"a": 4.358}}, "sites_in_r²SCAN": [["Si", "4a", 0.0, 0.0, 0.0], ["C", "4c", 0.25, 0.25, 0.25]], "starting_structure": "a measured one from the Crystallography Open Database"}, "the_guest's_place_in_r²SCAN_as_fractions_of_the_cell": [0.0, 0.0, 0.5], "nearby_atoms_in_r²SCAN_in_Å_from_the_guest_with_x_along_a_and_y_in_the_plane_of_a_and_b": [["Co", 0.0, 0.0, 0.0], ["C", -1.16, 1.15, 1.16], ["C", 1.15, -1.16, 1.16], ["C", -1.16, -1.16, -1.15], ["C", 1.15, 1.15, -1.15], ["Si", 0.0, 0.0, 2.24], ["Si", -2.24, 0.0, 0.0], ["Si", 0.0, 2.24, 0.0], ["Si", 0.0, -2.24, 0.0], ["Si", 2.24, 0.0, 0.0], ["Si", 0.0, 0.0, -2.24]]}, "notes": {"on all the methods": ["These values are for this defect alone, spread at random, with no clusters or precipitates. The higher concentrations may be far more than the crystal can dissolve.", "A charged defect comes with free carriers or with other defects that balance its charge, and their own scattering is left out, as is any heat that carriers conduct. For a shallow dopant, the free carriers can scatter more than the dopant does.", "The charge's pull on the ions is included only within the supercell. In 16 tests in r²SCAN, carrying it on to 11 Å by Coulomb's law typically raised the added resistivity by about 10% (from −4 to +21%), so it's probably a little low here, unless other charges screen that pull. The rates at the lowest frequencies typically rose by half, and at most nearly threefold, while some others fell. In 56 more tests it moved the lowest resonance by over 10% in about a tenth, and at most by a factor of two.", "Spin–orbit coupling is left out.", "In r²SCAN, the added resistivity at 1e20 per cm³ changes by 5.4% without the finest mesh of wavevectors, by relaxation times.", "The pure crystal's own force constants and scattering rates were calculated once beforehand, in 93 core-hours, which the runs below leave out.", "VASP prints its BRMIX warning once in a charged cell's first, rough run, since that starts from neutral atoms' density. That one is harmless."]}, "run_times": ["r²SCAN relaxation in VASP, 2 runs (65 to 217 atoms): 243 to 1,149 s each on 32 vCPUs (AMD EPYC).", "r²SCAN relaxation in VASP (65 atoms): 50 s on 16 vCPUs (AMD EPYC).", "r²SCAN force constants in VASP (65 atoms): 708 s on 16 vCPUs (Intel Xeon).", "the change in the force constants, and the supercell's stability, 4 runs: 2 s each on 4 vCPUs (AMD EPYC, Intel Xeon).", "r²SCAN force constants in VASP, 3 runs (217 atoms): 1,393 to 2,245 s each on 32 vCPUs (AMD EPYC).", "the T-matrix, and the Boltzmann equation in phono3py, 3 runs: 273 to 427 s each on 16 vCPUs (AMD EPYC, Intel Xeon).", "the scattering's phase shifts, for any resonances, 3 runs: 85 to 94 s each on 16 vCPUs (Intel Xeon).", "HSE06 relaxation in VASP (65 atoms): 748 s on 16 vCPUs (AMD EPYC).", "HSE06 force constants in VASP (65 atoms): 2,807 s on 16 vCPUs (Intel Xeon).", "PBEsol relaxation in VASP (65 atoms): 80 s on 16 vCPUs (Intel Xeon).", "PBEsol force constants in VASP (65 atoms): 259 s on 16 vCPUs (Intel Xeon)."]}